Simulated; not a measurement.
{"formula": "C4H7ONICl", "space_group": "P-1", "property": "point defect", "of": {"defect": "H vacancy", "site": ["H", "2i", 0.1064, 0.4589, 0.2456]}, "method": {"name": "r²SCAN+rVV10 supercell at one k-point, searched from several starting structures in PBEsol, corrected for its size, and set against HSE06's band edges", "program": "VASP 6.6.1, with our DFT code for the band edges and the permittivity, and pydefect 0.10.1 for the correction"}, "notes": ["The remaining notes are on the crystal's structure and ground state.", "In a crystal of molecules, the gap in r²SCAN+rVV10 was typically 35 to 45% narrower than by G₀W₀ in our tests."], "caution": "Some of these results are doubtful; see the notes after them.", "values": {"stable_charges": null, "transition_levels": null, "formation_energy_with_fermi_level_at_valence_band_top_eV": null, "formation_energy_with_fermi_level_in_mid_gap_eV": null}, "structure": {"cell": {"a": 5.574, "b": 6.957, "c": 10.016, "alpha": 94.8, "beta": 105.97, "gamma": 107.57}, "sites": [["C", "2i", 0.0259, 0.31, 0.0358], ["C", "2i", 0.0601, 0.2942, 0.6616], ["C", "2i", 0.1023, 0.256, 0.8094], ["C", "2i", 0.1254, 0.5029, 0.1467], ["H", "2i", 0.1482, 0.7268, 0.3904], ["H", "2i", 0.1064, 0.4589, 0.2456], ["H", "2i", 0.1184, 0.1887, 0.6019], ["H", "2i", 0.1517, 0.2173, 0.0645], ["H", "2i", 0.1771, 0.7812, 0.9713], ["H", "2i", 0.1781, 0.4509, 0.6601], ["H", "2i", 0.3357, 0.5851, 0.1626], ["O", "2i", 0.2105, 0.129, 0.8557], ["N", "2i", 0.0238, 0.3609, 0.8971], ["I", "2i", 0.3921, 0.942, 0.7298], ["Cl", "2i", 0.4065, 0.2491, 0.3955]], "relaxed_in": "r²SCAN+rVV10", "starting_structure": "a measured one from the Crystallography Open Database"}, "ground_state": {"method": "r²SCAN+rVV10", "program": "our DFT code", "energy_above_hull_meV_per_atom": 228, "magnetic_order": "none"}, "notes_on_the_results": {"notes": ["Charges from +3 to −1 were calculated, in a supercell of 90 atoms whose images lie 10.1 Å apart. There, at one mean-value k-point, away from Γ, VASP relaxed nine defect structures with PBEsol, and then, with r²SCAN+rVV10, the best at each charge that the defect held. A relaxation stops, often at its first step in the second functional, once it is predicted to gain under 4 meV more in the first or 8 meV in the second, and that gain is counted. One that runs out of steps may have up to 50 meV left. The size correction (after Kumagai and Oba) uses a static permittivity of 3.0 to 6.6 by axis. Of three sites it is on the one that is lowest at a charge of +1, by 0.00 and 0.91 eV in PBEsol. Its other charges were started only there, and on another site its levels may differ. Of the seven sites that H has, only three were calculated.", "The band edges are HSE06's, by our DFT code, 3.9 eV apart. Aligned by the mean electrostatic potential, HSE06's valence-band top lies 0.50 eV below r²SCAN+rVV10's, and its conduction-band bottom 0.41 eV above r²SCAN+rVV10's, whose gap is 2.97 eV with the supercell's settings. These values leave out spin–orbit coupling, which narrows the ground state's gap by 0.07 eV. Unless it is said below, a deep level stays put while those edges move, so its depth changes by that edge's shift.", "The defect's levels aren't settled, since at a charge of −1 the whole cell rearranged. Started from the same rearrangement, the perfect supercell gains nothing that matters in PBEsol, so the rearrangement is the defect's own, and reaches too far for this cell.", "The study goes on without counting those runs of the defect, so none of the numbers below is settled. That leaves no calculated state at a charge of −1, though one there may be stable. It may lie far lower, so any formation energy below may be far too high, and any charge beyond those that were calculated is a guess. As the Fermi level rises through the gap, the defect's charge goes from +1 to 0. (+1/0) lies 1.47 eV above the valence-band top and 2.41 eV below the conduction-band bottom. A missing state could only deepen the donor level.", "At a charge of +1, one H atom nearby moves 2.0 Å, into the empty site (so that the vacancy is then on that atom's site), and then has 1 C at 1.08 Å. At a charge of 0, with one unpaired electron and 51% of the atoms' spin on one C, one H atom nearby moves 1.9 Å, into the empty site (so that the vacancy is then on that atom's site), and then has 1 C at 1.08 Å, while 2 other H atoms move 1.0 Å.", "Formation energy, not settled: 1.48 eV with the Fermi level in mid-gap (0.01 eV at the valence-band top and 1.48 eV at the conduction-band bottom), with a chemical potential, counted from the element at 0 K, of −0.32 eV for H, in equilibrium with elemental C, solid CH₄ from the Materials Project, solid NH₄I₃ from the Materials Project and solid NH₄I from the Materials Project. By these energies the crystal can't form from Cl₂, H₂, I₂, N₂ and O₂ at 1000 K and 1 bar (−1.20 eV for Cl, −0.71 eV for H, −1.06 eV for I, −1.03 eV for N and −1.10 eV for O), so, of the growths that its competing phases allow, the one that needs the least of those gases is taken, whether or not it is the best. These energies put the crystal 228 meV per atom above its competing phases of other formulas, so it is taken as level with them, which narrows the chemical potentials' range or fixes them.", "At a charge of +1 the defect can capture an electron from the conduction-band bottom, which frees 2.41 eV. Its luminescence isn't settled, since its levels aren't, so these numbers are only for information. The atoms then move, by 3.1 amu^½ Å in mass-weighted distance, and give 0.70 eV to phonons, so the emission peaks at 1.72 eV. Of that relaxation, 0.16 eV is the correction for the cell's size, mostly for the ions' polarisation beyond it. The motion and its forces are only those within the cell. By the forces that set off that motion, the phonons' mean energy is 124 meV, and so the Huang–Rhys factor is 5.6. That makes the band 0.69 eV wide at half its height in the cold, and 0.70 eV at 300 K. The two states' parabolas cross 1.1 eV up, which is the classical barrier to capture without light. Any error in HSE06's gap passes into these energies.", "At a charge of −1 at least one starting structure didn't settle, or rearranged the whole cell, and is left out.", "These further numbers aren't settled. A state at a charge of −1 isn't counted, since the whole cell rearranged. If it is counted, then by r²SCAN+rVV10's own states, at +1, 0 and −1, (0/−1) lies 1.85 eV above the valence-band top. The formation energy in mid-gap is then 1.38 eV, under the conditions of growth that favour the defect most.", "At a charge of +1 and 0 the vacancy has moved from the site that is named to a neighbouring one, which may be of another kind. Only the nearest neighbours are listed, so longer bonds may be left out."], "on_the_method": {"known_error": "This sort of defect wasn't checked systematically, but donors' levels deeper than 0.1 eV were 0.4 eV from measured ones on average, and anion vacancies' 0.6 eV; formation energies were 0.5 eV off for Schottky and Frenkel pairs, nearly all in halides, and a like calculation of neutral oxygen vacancies was 0.8 eV off."}}, "run_times": {"this_property": ["Our DFT code, r²SCAN single point, 2 runs (30 atoms): 6 s (30 k-points) and 19 s (126 k-points) on 16 vCPUs (AMD EPYC).", "Our DFT code, r²SCAN single point with band energies, 4 runs (30 atoms): from 9 s (30 k-points, bands at 55 k-points) to 16 s (30 k-points, bands at 112 k-points) on 16 vCPUs (AMD EPYC), summing to 44 s.", "Our DFT code, HSE06 single point with band energies (30 atoms, 30 k-points, bands at 2 k-points): 2.7 min on 16 vCPUs (AMD EPYC).", "Our DFT code, r²SCAN DFPT Γ-point phonons, permittivity and Born charges with their ground state (30 atoms, 48 k-points, further k-points of its own for the field's response): 64 s on 16 vCPUs (AMD EPYC).", "pydefect, finite-size charge corrections, 11 runs: 2 to 3 s each on 4 vCPUs, summing to 30 s.", "Its runs, timed or not, include those on the perfect crystal, and any on an element, but not those behind its hull of competing phases."]}}